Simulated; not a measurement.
{"formula": "Sb2S3", "space_group": "Pnma", "property": "point defect", "of": {"defect": "Sn on Sb's site", "site": ["Sb", "4c", 0.3526, 0.25, 0.965]}, "method": {"name": "DD-RSH-CAM supercell at one k-point, with the atoms relaxed from where r²SCAN+rVV10 left them after a search in PBEsol, and corrected for its size, with r²SCAN+rVV10's changes of energy in a larger supercell of 120 atoms", "program": "VASP 6.6.1, with our DFT code for the band gap and the permittivities, and pydefect 0.10.1 for the correction", "known_error": "Seventeen donors' levels were 0.19 eV from measured ones on average, but the six deeper than 0.1 eV were 0.4 off and the worst 1.7; those tests had no larger supercell and no relaxation in the hybrid."}, "notes": ["Only the nearest neighbours are listed, so longer bonds may be left out. An element's sites are numbered in the order in which the structure lists them.", "The remaining notes are on the crystal's structure and ground state.", "The gap in r²SCAN+rVV10 is typically 20 to 30% too narrow, by our tests."], "caution": "Some of these results are doubtful; see the notes after them.", "values": {"host_band_gap_eV": 1.76}, "structure": {"cell": {"a": 11.479, "b": 3.842, "c": 11.215}, "sites": [["Sb", "4c", 0.0289, 0.25, 0.1732], ["Sb", "4c", 0.3526, 0.25, 0.965], ["S", "4c", 0.0496, 0.25, 0.6223], ["S", "4c", 0.2045, 0.25, 0.3091], ["S", "4c", 0.376, 0.25, 0.5608]], "relaxed_in": "r²SCAN+rVV10", "starting_structure": "a calculated one from the Materials Project"}, "ground_state": {"method": "r²SCAN+rVV10", "program": "our DFT code", "energy_above_hull_meV_per_atom": 0, "magnetic_order": "none"}, "notes_on_the_results": {"notes": ["Charges from +1 to −1 were calculated, in a supercell of 60 atoms whose images lie 11.2 Å apart. There, at one mean-value k-point, away from Γ, VASP relaxed 21 defect structures with PBEsol, and then, with r²SCAN+rVV10, the best at each charge that the defect held. A relaxation stops, often at its first step in the second functional, once it is predicted to gain under 4 meV more in the first or 8 meV in the second, and that gain is counted. One that runs out of steps may have up to 50 meV left. The size correction (after Kumagai and Oba) uses a static permittivity of 11 to 123 by axis. Each of two sites of Sb had its own search through the charges. The numbers here are for the site Sb2, on which the defect costs least in r²SCAN+rVV10, to within 0.05 eV, at a charge of +1.", "VASP then relaxed the perfect cell and four of the defect's structures in DD-RSH-CAM, on the same lattice but without dispersion forces. The perfect cell's atoms moved by up to 0.07 Å, which gained 0.57 eV, and the defect's structures were given the same moves beforehand. The valence-band top is the perfect cell's highest level, moved by r²SCAN's step from its k-point to the true top. The gap of 1.76 eV is DD-RSH-CAM's by our DFT code on r²SCAN's structure, less the 0.04 eV by which relaxing narrowed it at the cell's k-point. These values leave out spin–orbit coupling, which narrows the ground state's gap by 0.05 eV. DD-RSH-CAM's share of exact exchange falls from 100% at short range to 9% at long range, which is the inverse of the crystal's electronic permittivity, and is half way between at 0.4 Å.", "With r²SCAN+rVV10, VASP also relaxed the states that are stable or nearly so in a larger supercell, of 120 atoms whose images lie 16.0 Å apart, and corrected them likewise. That changed their energies by −0.01 eV at +1, 0.00 eV at 0 and 0.00 eV at −1. DD-RSH-CAM wasn't run in that cell, and its energies at those charges are given the same changes.", "As the Fermi level rises through the gap, the defect's charge goes from +1 to −1. (+1/−1) lies 0.65 eV above the valence-band top and 1.10 eV below the conduction-band bottom. It takes more than one electron at once (negative U), and there the charge 0 lies 0.14 eV higher.", "Counting from the valence-band top, the study from r²SCAN+rVV10's energies, in HSE06's gap of 1.8 eV, has (+1/−1) at 0.65 eV. That puts (+1/−1) 1.17 eV below HSE06's conduction-band bottom.", "At a charge of −1, it has 5 S at 2.64 to 2.85 Å, where Sb had 5 S at 2.41 to 2.81 Å, and lies 0.3 Å off the site. At a charge of +1, it has 5 S at 2.40 to 2.59 Å, where Sb had 5 S at 2.41 to 2.81 Å, and lies 0.5 Å off the site.", "The defect's own relaxation in DD-RSH-CAM gained 0.03 eV at +1, 0.02 eV at 0 and 0.05 eV at −1.", "The following capture's numbers are only for information, and aren't settled, since one of its two states isn't counted as stable. At a charge of 0 the defect can capture an electron from the conduction-band bottom, which frees 1.24 eV. The atoms then move, by 5.5 amu^½ Å in mass-weighted distance, and give 0.61 eV to phonons, so the emission peaks at 0.63 eV. Of that relaxation, 0.14 eV is the correction for the cell's size, mostly for the ions' polarisation beyond it. The motion and its forces are only those within the cell. By the forces that set off that motion, the phonons' mean energy is 24 meV, and so the Huang–Rhys factor is 25. That makes the band 0.28 eV wide at half its height in the cold, and 0.43 eV at 300 K. The two states' parabolas cross 0.16 eV up, which is the classical barrier to capture without light. Any error in DD-RSH-CAM's gap passes into these energies. This capture is at the level (0/−1), 0.52 eV above the valence-band top and 1.24 eV below the conduction-band bottom. That isn't among the levels above, since the state at a charge of 0 misses being stable by 0.14 eV where it comes nearest. In that state, with one unpaired electron and 39% of the atoms' spin on one Sn, it has 5 S at 2.49 to 2.74 Å, where Sb had 5 S at 2.41 to 2.81 Å.", "The levels on the other site are only for information, and are from r²SCAN+rVV10's energies in the first supercell, counted from HSE06's valence-band top. On Sb1 it costs 0.04 eV less in mid-gap, and has (+1/−1) at 0.57 eV.", "The remaining notes are on the crystal's structure and ground state.", "The crystal's relaxation began in space group Pmn2_1 with 20 atoms in the primitive cell, and ended within 0.03 Å of the higher symmetry of space group Pnma.", "Only estimates put some other structures of this formula higher, so one may still be lower. They rest partly on a stored DFT result in ABINIT's r²SCAN, shifted by a fit to the scale of our DFT code's r²SCAN+rVV10, and partly on a structure that a learned potential relaxed, and DFT didn't."]}, "run_times": {"this_property": ["Our DFT code, r²SCAN DFPT permittivity and Born charges with their ground state (20 atoms, 32 k-points, 32-point k-mesh for the density and further k-points of its own for the field's response): 81 s on 16 vCPUs (AMD EPYC).", "Our DFT code, RPA@r²SCAN dielectric matrix at one q-point with its ground state (20 atoms, 2 k-points, 2,063 empty bands, 150 eV screening cutoff): 2.0 min on 16 vCPUs (AMD EPYC).", "Our DFT code, DD-RSH-CAM single point (20 atoms, 32 k-points): 1.9 min on 32 vCPUs (AMD EPYC).", "Our DFT code, DD-RSH-CAM's screened stand-in single point with band energies (20 atoms, 32 k-points, bands at 1 k-point): 2.1 min on 32 vCPUs (AMD EPYC).", "Our DFT code, r²SCAN single point, 2 runs (20 atoms): 13 s (20 k-points) and 20 s (90 k-points) on 4 vCPUs (AMD EPYC).", "Our DFT code, r²SCAN single point with band energies (20 atoms, 20 k-points, bands at 59 k-points): 11 s on 16 vCPUs (AMD EPYC).", "Our DFT code, r²SCAN single point with band energies, 5 runs (20 atoms): from 13 s (20 k-points, bands at 4 k-points) to 18 s (48 k-points, bands at 4 k-points) on 4 vCPUs (AMD EPYC), summing to 80 s.", "Our DFT code, HSE06 single point with band energies (20 atoms, 32 k-points, bands at 2 k-points): 1.9 min on 32 vCPUs (AMD EPYC).", "Our DFT code, r²SCAN DFPT Γ-point phonons, permittivity and Born charges with their ground state (20 atoms, 32 k-points, 32-point k-mesh for the density and further k-points of its own for the field's response): 2.4 min on 16 vCPUs (AMD EPYC).", "Our DFT code, r²SCAN DFPT Γ-point phonons with their ground state (20 atoms, 126 k-points): 2.1 min on 16 vCPUs (AMD EPYC).", "pydefect, finite-size charge corrections, 37 runs: 2 to 5 s each on 4 vCPUs, summing to 98 s.", "Its runs, timed or not, include those on the perfect crystal, and the semilocal search for the defect's structures."]}}